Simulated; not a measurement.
{"material": "amorphous B₀.₈Mg₀.₂O₁.₂N₀.₁₃ on GaN", "family": "amorphous insulators on GaN and silicon carbide", "design": {"channel": "GaN", "host": "B", "guest": "Mg", "share": 0.2, "nitrogen": 0.1}, "what": "band alignment of amorphous B₀.₈Mg₀.₂O₁.₂N₀.₁₃ on GaN(0001)", "method": "The line-up is the mean of 10 stacks in r²SCAN, and the insulator's edges are the median of 6 vibrating cells in dielectric-dependent PBE0. All were quenched with the learned potential PET-MAD. The channel's edges are HSE06's, with spin–orbit coupling. The code is our DFT code, but for the channel's lattice and spin–orbit shift and the permittivity, which are VASP's. The interfaces are abrupt, with no interlayer. A stack has a gap if r²SCAN gives it over 0.3 eV at its one k-point. The others are averaged in, and the barriers are unsound if they are the majority. The optical permittivity is from r²SCAN in VASP.", "check_against_measurements": {"summary": "Barriers for holes were compared with 18 photoemission values from three groups, mostly of simple oxides on GaN. A change of insulator within one group's values was 0.63 eV off, against 1.03 eV for predicting no change, but among the metal oxides alone it was hardly better than predicting no change. Barriers for electrons failed the same check (1.6 eV off, no better than no change), and oxynitrides, the interface's own dipole and the other properties are unchecked.", "properties": {"barrier for holes": {"bar": "missed, with an error in a change of 0.63 eV, where 0.5 was allowed and predicting no change gives 1.03", "least_change_taken_as_resolved": "0.65 eV"}}, "failed": {"barrier for electrons": "an error in a change of 1.63 eV, against a bar of 0.50 and 1.60 for predicting no change"}}, "known_limit": "Against 12 measured cases on GaN and SiC, ten of this method's conduction edges were within about 0.8 eV, as often high as low. MgO's was about 3 eV too low, and that of an oxide of Al and Ti 1.5 eV too high. So a change in the barrier for electrons between insulators was no better than predicting none.", "caveats": ["By our own rule, a cell is partly crystallised if its cations' strongest Bragg peak is over half a perfect crystal's. Glassy ones have 0.15 to 0.4 of it, and some lie between.", "The hybrid's gaps of these glasses can miss those of real films by about 2 eV either way. Silica's is 9.9 eV against a measured 8.9 (Afanas'ev and Stesmans, 2000), and MgO's barriers on GaN are 2.3 eV for holes and 0.1 for electrons, against a measured 1.2 and 2.8 (Supardan and colleagues, 2019)."], "percent_of_stacks_with_a_gap": 70.0, "channel_gap_ev": 3.154, "values": {"electron_barrier_ev": 3.883, "hole_barrier_ev": 1.198, "insulator_gap_ev": 8.235, "density_g_cm3": 1.945, "optical_permittivity": 2.246}, "standard_errors_of_sampling": {"electron_barrier_ev": 0.25, "hole_barrier_ev": 0.314, "insulator_gap_ev": 0.227, "density_g_cm3": 0.035, "optical_permittivity": 0.025}, "partly_crystallised_but_counted_with_the_rest": {"stacks": "0 of 10", "cells_of_the_glass": "0 of 6"}, "definitions": "The barrier for holes is the channel's valence edge less the insulator's, and that for electrons is the insulator's conduction edge less the channel's. By our own rule, the glass's valence edge passes over one filled level for every 20 anions, which in oxides usually puts it 0.2 to 0.7 eV under the highest, and with nitrogen can put it further. Its conduction edge passes over up to as many empty levels that are spread over fewer than ten atoms.", "run_times": ["r²SCAN and HSE06 on the channel's crystal in our DFT code (4 atoms): 11 s on 16 vCPUs (Intel Xeon).", "melt, quench and vibrations of the glass with PET-MAD, 6 runs (140 atoms): 2,508 to 3,139 s each on 4 vCPUs (AMD EPYC).", "r²SCAN relaxation of the glass in our DFT code, 6 runs (140 atoms): 161 to 711 s each on 16 vCPUs (AMD EPYC, Intel Xeon).", "levels of the glass in our DFT code, once with HSE06 and twice with dielectric-dependent PBE0, 6 runs (140 atoms): 285 to 620 s each on 16 vCPUs (AMD EPYC, Intel Xeon).", "melt and quench of the insulator on the channel with PET-MAD, 10 runs (319 atoms): 1,240 to 3,210 s each on 16 vCPUs (AMD EPYC, Intel Xeon).", "r²SCAN relaxation of the stack in our DFT code, 10 runs (409 atoms): 488 to 840 s each on 16 vCPUs (AMD EPYC)."]}